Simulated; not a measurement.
{"formula": "AcAsO", "space_group": "Cmcm", "property": "a calculation that gave no result", "of": {"calculation": "HSE06 with spin–orbit coupling"}, "method": {"name": "HSE06 with spin–orbit coupling, for the crystal as relaxed in r²SCAN", "program": "dft"}, "structure": {"cell": {"a": 4.307, "b": 14.428, "c": 4.285}, "sites": [["Ac", "4c", 0, 0.1634, 0.25], ["As", "4c", 0, 0.458, 0.25], ["O", "4c", 0, 0.7473, 0.25]], "relaxed_in": "r²SCAN", "starting_structure": "a calculated one from the Alexandria database"}, "ground_state": {"method": "r²SCAN", "program": "dft", "energy_above_hull_meV_per_atom": 0, "magnetic_order": "none"}, "notes_on_the_results": {"notes": ["The run with spin–orbit coupling didn't finish."]}, "run_times": {"this_calculation": ["r²SCAN+SOC single point with band energies (6 atoms, 224 k-points, with a search for the band edges over many further k-points): 1.8 min on 16 vCPUs (Intel Xeon).", "HSE06+SOC single point with band energies, unfinished (6 atoms, 189 k-points, bands at 4 k-points): 10 h on 32 vCPUs (Intel Xeon).", "Together these used 321 vCPU-hours."]}}